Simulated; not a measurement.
{"formula": "BaMnIrAs2", "space_group": "I-4m2", "property": "magnetic moments under pressure", "method": {"name": "r²SCAN, from cells of slightly less and more volume with the shape and atoms relaxed, at 0 K", "program": "dft", "known_error": "In our tests of r²SCAN on three strongly magnetic metals, the net moment's fall with pressure was within 12% of the measured one in two of them, but three times too small in YFe₂, and in 29 crystals whose d ln m/d ln V was 1 or more, another meta-GGA found no magnetic order in half, and typically differed by a factor of two in the rest."}, "notes": ["The values leave out spin–orbit coupling.", "The remaining notes are on the crystal's structure and ground state.", "r²SCAN can give a metal moments that are too large, or that the real one lacks, and can choose the wrong order."], "caution": "The crystal's structure or ground state is in some doubt; see the notes after the results.", "structure": {"cell": {"a": 4.035, "c": 13.265}, "sites": [["Ba", "2a", 0, 0, 0], ["Mn", "2c", 0, 0.5, 0.25], ["Ir", "2d", 0, 0.5, 0.75], ["As", "4e", 0, 0, 0.3599]], "relaxed_in": "r²SCAN", "starting_structure": "a calculated one from the Open Quantum Materials Database"}, "values": {"log_moment_slope_with_log_volume": 0.49, "hydrostatic_bulk_modulus_GPa": 73.0}, "ground_state": {"method": "r²SCAN", "program": "dft", "energy_above_hull_meV_per_atom": 74, "magnetic_order": "antiferromagnetic"}, "notes_on_the_results": {"notes": ["With 2% less and more volume (steps of 0.02 in ln V), and the shape and atoms relaxed, in the same magnetic order, the pressure changes by +1.53 and −1.39 GPa, which is a bulk modulus of 73.0 GPa. Each 1% of volume changes a by 0.32% and c by 0.36%.", "The integral of the spin density's size, which is 0.86 μB per atom, changes by −1.01% when squeezed and by +0.95% when stretched, so d ln m/d ln V is 0.49.", "The remaining notes are on the crystal's structure and ground state.", "In its magnetic order, a distortion shifts atoms by up to 0.02 Å, which is averaged out in the structure that is given."]}, "run_times": {"this_property": ["r²SCAN relaxation in a fixed cell, 7 runs (10 atoms, 432 k-points, spin-polarised): from 60 s to 2.0 min (both of those: 3 steps) on 16 vCPUs (Intel Xeon), summing to 9.4 min."]}}